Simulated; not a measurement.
{"step": "Mo((CH3)3CN)2Cl* → Mo((CH3)3CN)2* + Cl*", "face": "Mo(110)", "about": "Part of a network of reactions for the thermal atomic layer deposition of Mo on itself. The slab was cut from the crystal at rev-vdW-DF2's lattice (a = 3.149 Å), and is 6.7 Å thick, with its lowest 50% of atoms held. In rev-vdW-DF2's tests of this slab with Cl, CO and an adatom, a finer k-mesh than the energies' moved an energy of adsorption by up to 0.03 eV (1.5%), a wider cell (where the site was the same) by 0.02 eV (0.8%), and more held layers by 0.02 eV (0.9%), where the percentages are of those energies' mean size. ", "method": "Plane-wave PAW DFT in our DFT code. rev-vdW-DF2 made the structures and vibrations, from starts that learned potentials proposed, and r²SCAN+rVV10, optB88-vdW and RPBE are single points on those structures. optB88-vdW is close kin to rev-vdW-DF2, so their agreement shows little, and RPBE has no dispersion, so it binds large fragments too weakly. A star marks what is adsorbed. Each fragment is alone in its cell on a clean face, where a film that grows is crowded and rough. Energies are electronic, with no zero-point energy unless they say so. The slab is Mo100, with its lowest 50 atoms held, in a cell of 1.75 nm² by 25 Å, with a dipole correction. Its k-mesh is 2×2 shifted for structures and 3×3 for energies, which are extrapolated from a Gaussian smearing of 0.2 eV. Each energy had a search for lower electronic states. rev-vdW-DF2's also tested for a magnet, and the other methods have spin only where it found one. Wavenumbers are with the slab held still, so by the reduced mass the stretch of a bond to one of its atoms is too low, by up to about half where that atom is much the lighter. Reactants and products are each at their lowest found, and apart, from runs that aren't among those timed here. Atoms count as bonded within 1.22 times the sum of their covalent radii plus 0.1 Å, and hollows of different stacking aren't told apart.", "search": "The learned potential PET-MAD began 18 scans and 40 guesses with the bonds half made, and refined the lowest, which it also tried at 24 other places. Another learned potential climbed from 32 copies of the lowest tops. DFT tried 2 of the lowest paths, and a lower one may exist. Moves between sites and conformers are taken to be faster than the step. One calculator jumped between all these structures, which is the likely cause of any warning on its trajectory's energy.", "known_errors": ["Against 15 barriers of small molecules on Ru, Rh, Ir and NiAl, derived from measurements (three are those of functionals that match molecular beams, one of them RPBE), the mean absolute error was 0.41 eV (46% of the mean size) in rev-vdW-DF2, 0.50 (55%) in r²SCAN+rVV10, 0.35 (39%) in optB88-vdW and 0.16 (18%) in RPBE. On average rev-vdW-DF2 put the 7 from the gas 0.56 eV (77%) too low, the 5 splittings on the surface 0.29 eV (31%) too low and the 3 recombinations 0.28 eV (22%) too high. In rev-vdW-DF2, 29 differences between them of over 0.2 eV (0.87 on average) were 58% off, and 86% had the right sign. So rev-vdW-DF2 missed our pass mark (0.2 eV and 25%, with differences under 50% off and 85% right in sign). RPBE met it. Trends between faces are barely tested. No measured case had a halogen, a precursor or a large ligand, or was on Mo or a silicide.", "In all 26 whole reactions that were checked against tabulated enthalpies (of metal halides, carbonyls and RuO₄), all four methods put the way from the gaseous precursor to the film too far uphill, by a mean 1.6 to 1.9 eV a molecule (47% to 57% of the mean size). Their spread doesn't show this error, and how it's shared among the steps is unknown.", "A random 162 steps were searched again on PET-MAD alone, about three times as hard and from another seed. In rev-vdW-DF2 its top was over 0.1 eV lower (about 14% of a typical barrier) in 24, and that much higher in 11. Only 10 of the lower ones were converged saddles that lead to the products, and those were at most 0.5 eV lower.", "As a test of the program alone, VASP made r²SCAN+rVV10 single points on the same structures for 1099 steps of smaller fragments without spin. Its barriers differed from our DFT code's by a mean 0.004 eV (0.6% of their mean size), and by at most 0.03."], "outcome": "The top is a saddle that was converged on DFT's forces, with a negative curvature along its mode. DFT relaxations from its two sides gave the structures before and after it. Those could stop at 0.05 eV/Å, so either may be a shelf and no true minimum.", "top_above_the_reactants_eV": {"r²SCAN+rVV10": 0.11, "optB88-vdW": 0.27, "RPBE": 0.58}, "reaction_energy_eV": {"rev-vdW-DF2": -1.04, "r²SCAN+rVV10": -1.19, "optB88-vdW": -0.95, "RPBE": -0.79, "range": "0.40 eV, 40% of their mean size (0.24 eV without RPBE)", "signs": "agree"}, "rates": {"about": "By transition-state theory, at kT/h over the highest in free energy of the top and the two sides, with no tunnelling, diffusion or count of equivalent paths. Where two fragments meet, a constant is per site, and is to be multiplied by both coverages. The adsorbate's atoms vibrate harmonically on a rigid slab, with imaginary modes and those under 50 cm⁻¹ raised to that, which understates the entropy of what is loosely bound.", "°C": [200, 300, 400], "forward": {"rev-vdW-DF2_zero_point_change_to_the_top_eV": -0.04, "rev-vdW-DF2_prefactor_over_the_top_at_300_°C_per_s": "1.1e+12", "log10_rate_constant_per_s": {"rev-vdW-DF2": [10.5, 10.8, 11.0], "r²SCAN+rVV10": [11.3, 11.5, 11.6], "optB88-vdW": [9.5, 10.0, 10.3], "RPBE": [6.2, 7.3, 8.0], "range": [5.1, 4.2, 3.6], "range_without_RPBE": [1.8, 1.5, 1.3]}}, "backward": {"rev-vdW-DF2_zero_point_change_to_the_top_eV": -0.04, "rev-vdW-DF2_prefactor_over_the_top_at_300_°C_per_s": "1.3e+13", "log10_rate_constant_per_s": {"rev-vdW-DF2": [0.4, 2.7, 4.3], "r²SCAN+rVV10": [-0.4, 2.0, 3.7], "optB88-vdW": [0.4, 2.7, 4.3], "RPBE": [-1.1, 1.4, 3.2], "range": [1.5, 1.3, 1.1], "range_without_RPBE": [0.8, 0.7, 0.6]}}}, "in_rev-vdW-DF2": {"apart": {"Mo((CH3)3CN)2Cl*": "Mo to 4 Mo; N to 1 Mo; N to 2 Mo; Cl to 2 Mo", "Mo((CH3)3CN)2*": "Mo to 4 Mo; N to 3 Mo (×2)", "Cl*": "Cl to 3 Mo"}, "along_the_path": {"before": {"eV_against_the_top_on_the_structures_mesh": -0.09, "parting_Mo1–Cl30_Å": 2.6, "bonded": "Mo to 4 Mo; N to 3 Mo (×2); Cl to 2 Mo"}, "top": {"eV_against_the_top_on_the_structures_mesh": 0.0, "parting_Mo1–Cl30_Å": 3.07, "bonded": "Mo to 4 Mo; N to 3 Mo (×2); Cl to 3 Mo"}, "after": {"eV_against_the_top_on_the_structures_mesh": -0.04, "parting_Mo1–Cl30_Å": 3.44, "bonded": "Mo to 4 Mo; N to 3 Mo (×2); Cl to 3 Mo"}}, "at_the_top": {"bonds_to_the_slab_Å": {"Mo1–Mo(s)": [2.45, 2.5, 2.77, 2.94], "N15–Mo(s)": [2.1, 2.25, 2.48], "N29–Mo(s)": [2.13, 2.25, 2.38], "Cl30–Mo(s)": [2.52, 2.59, 2.92]}, "own_bonds_Å": {"C2–C6": 1.53, "C6–C7": 1.54, "C6–C11": 1.53, "Mo1–N15": 2.18, "C6–N15": 1.51, "C16–C20": 1.53, "C20–C21": 1.53, "C20–C25": 1.54, "Mo1–N29": 2.15, "C20–N29": 1.51}, "bader_charge_e": -1.88, "bader_charges_e": {"Mo1": 0.69, "C2": -0.07, "C6": 0.33, "C7": -0.01, "C11": 0.01, "N15": -1.21, "C16": -0.0, "C20": 0.32, "C21": -0.03, "C25": -0.04, "N29": -1.21, "Cl30": -0.64}, "work_function_eV": {"clean": 4.84, "with_it": 3.66}, "d_band_centre_of_the_bonded_atoms_when_clean_eV": -0.2, "largest_move_of_a_slab_atom_Å": 0.24, "wavenumbers_cm-1": "67i 64 73 78 91 100 115 118 137 138 148 184 204 210 214 215 224 228 246 259 275 282 292 346 355 367 380 390 455 472 480 488 534 537 747 749 841 852 875 878 894 897 917 921 976 980 985 993 1124 1128 1185 1186 1199 1203 1290 1299 1325 1338 1357 1364 1390 1393 1406 1415 1419 1429 1430 1435 1441 1446 1465 1466 2690 2728 2811 2817 2860 2896 2923 2941 2956 2962 2971 2977 2989 2993 2994 3002 3029 3040", "structure_Å": "Mo1 0.00 0.00 1.87; C2 -2.21 3.66 2.75; H3 -2.60 4.03 3.71; H4 -3.08 3.20 2.22; H5 -1.83 4.55 2.21; C6 -1.10 2.62 2.95; C7 -1.71 1.48 3.79; H8 -0.99 0.66 3.99; H9 -2.02 1.84 4.78; H10 -2.58 1.05 3.28; C11 0.07 3.28 3.68; H12 0.86 2.55 3.92; H13 -0.27 3.73 4.62; H14 0.52 4.07 3.05; N15 -0.66 2.06 1.62; C16 3.45 1.44 3.37; H17 3.83 1.38 4.40; H18 4.29 1.69 2.70; H19 2.73 2.28 3.30; C20 2.80 0.12 2.95; C21 3.88 -0.97 2.88; H22 4.39 -1.08 3.85; H23 3.46 -1.94 2.59; H24 4.70 -0.66 2.18; C25 1.77 -0.33 4.00; H26 1.07 0.48 4.26; H27 2.26 -0.64 4.93; H28 1.21 -1.23 3.64; N29 2.12 0.24 1.61; Cl30 -2.45 -1.83 2.10; Mo(s) -1.00 -1.34 0.00; Mo(s) -1.88 1.35 0.06; Mo(s) 1.75 -1.22 0.10; Mo(s) 0.94 1.48 0.15; Mo(s) -0.09 3.89 0.05; Mo(s) 3.57 1.29 0.05; Mo(s) -2.76 -3.82 -0.01; Mo(s) -3.77 -1.19 0.05"}}, "notes": ["Whatever has over nine atoms other than H is in a wider cell than the rest. Each energy is taken against its own cell's clean slab."], "doubts": ["Some of these results are doubtful; see the notes after them."], "notes_on_the_results": {"doubts": ["Mo((CH3)3CN)2* has a ligand that touches its Mo only by another atom than the usual N, which is 3.46 Å away."]}, "run_times": ["a search for a fragment's poses with the learned potential PET-MAD (130 atoms): 1,431 s on 16 vCPUs (AMD EPYC).", "a search for a step's saddles with the learned potential PET-MAD (130 atoms): 1,973 s on 16 vCPUs (AMD EPYC).", "rev-vdW-DF2 search for a saddle and its ends in our DFT code, with the learned potential PET-MAD choosing the steps (130 atoms): 2,032 s on 16 vCPUs (AMD EPYC).", "rev-vdW-DF2 relaxation of a slab in our DFT code (100 atoms): 112 s on 16 vCPUs (AMD EPYC).", "rev-vdW-DF2 single point on a slab in our DFT code, with a search for lower electronic states, 3 runs (100 to 130 atoms): 64 to 1,031 s each on 16 vCPUs (AMD EPYC).", "r²SCAN+rVV10 single point on a slab in our DFT code, with a search for lower electronic states, 2 runs (100 to 130 atoms): 253 to 539 s each on 16 vCPUs (AMD EPYC).", "optB88-vdW single point on a slab in our DFT code, with a search for lower electronic states, 2 runs (100 to 130 atoms): 78 to 197 s each on 16 vCPUs (AMD EPYC).", "RPBE single point on a slab in our DFT code, with a search for lower electronic states, 2 runs (100 to 130 atoms): 63 to 127 s each on 16 vCPUs (AMD EPYC).", "searches for saddles and their ends with a learned potential, and not DFT (130 atoms): 34 s on one shared H100.", "rev-vdW-DF2 force constants of an adsorbate by finite differences in our DFT code, 5 runs (130 atoms): 2,008 to 2,144 s each on 16 vCPUs (AMD EPYC)."]}